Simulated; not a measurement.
{"formula": "NaAgCu2Se2", "space_group": "P-3m1", "property": "band gap", "method": {"name": "HSE06, without phonons or spin–orbit coupling, but for the values that name the coupling", "program": "dft", "known_error": "In our tests on 80 compounds of Cu or Ag, HSE06 missed the measured gap by 0.35 eV on average, and was usually too narrow."}, "notes": ["The change that spin–orbit coupling makes to the gap is from HSE06 made self-consistent with it.", "The remaining notes are on the crystal's structure and ground state.", "r²SCAN puts Cu's and Ag's filled d levels too high, so such a compound's gap is typically 0.6 to 1.1 eV too narrow, and can close."], "values": {"band_gap_eV": 0.5, "gap_type": "indirect", "valence_top_at": "A", "conduction_bottom_at": "Γ", "least_direct_gap_eV": 0.6, "least_direct_gap_at": "Γ", "band_gap_with_spin_orbit_eV": 0.46, "least_direct_gap_with_spin_orbit_eV": 0.57}, "structure": {"cell": {"a": 4.086, "c": 7.81}, "sites": [["Na", "1a", 0, 0, 0], ["Ag", "1b", 0, 0, 0.5], ["Cu", "2d", "1/3", "2/3", 0.3058], ["Se", "2d", "1/3", "2/3", 0.7503]], "relaxed_in": "r²SCAN", "starting_structure": "a calculated one from the Alexandria database"}, "ground_state": {"method": "r²SCAN", "program": "dft", "energy_above_hull_meV_per_atom": 42, "band_gap_eV": 0.0, "magnetic_order": "none"}, "notes_on_the_results": {"notes": ["The structure was relaxed as a metal's, since r²SCAN leaves it no gap."]}, "run_times": {"this_property": ["HSE06 single point, 2 runs (6 atoms, 196 k-points): 15 to 23 s each on 16 vCPUs (Intel Xeon).", "HSE06 single point with band energies (6 atoms, 196 k-points, bands at 4 k-points): 30 s on 16 vCPUs (Intel Xeon).", "r²SCAN+SOC single point with band energies (6 atoms, 288 k-points, with a search for the band edges over many further k-points): 10 s on 16 vCPUs (Intel Xeon).", "HSE06+SOC single point (6 atoms, 196 k-points): 3.6 min on 16 vCPUs (Intel Xeon).", "HSE06+SOC single point with band energies (6 atoms, 196 k-points, bands at 4 k-points): 3.2 min on 16 vCPUs (Intel Xeon).", "Together these used 2.1 vCPU-hours."]}}